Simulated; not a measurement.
{"formula": "Ca2GaAl", "space_group": "P4/mmm", "property": "electric field gradients and quadrupole couplings", "method": {"name": "r²SCAN", "program": "dft", "known_error": "In our tests on 74 crystals, 83 quadrupole couplings of various elements lay typically 10% from the measured ones, and within 25% four times in five, though small ones can be far off."}, "notes": ["The gradients are for atoms at rest. Vzz is the tensor's principal value of largest size. A coupling is the size of eQVzz/h, for the isotope's tabulated quadrupole moment Q (Stone, IAEA, INDC(NDS)-0833, 2021)."], "caution": "Some of these results are doubtful; see the notes after them.", "structure": {"cell": {"a": 3.677, "c": 7.373}, "sites": [["Ca", "2g", 0, 0, 0.2426], ["Ga", "1c", 0.5, 0.5, 0], ["Al", "1d", 0.5, 0.5, 0.5]], "relaxed_in": "r²SCAN", "starting_structure": "a calculated one from the Alexandria database"}, "values": {"sites": {"Ca": {"Vzz_1e21_V_per_m2": 0.04}, "Ga": {"Vzz_1e21_V_per_m2": 0.15, "asymmetry": 0.0, "isotope": "69Ga", "quadrupole_coupling_size_MHz": 0.63, "highest_NQR_line_MHz": 0.315}, "Al": {"Vzz_1e21_V_per_m2": -0.04}}}, "ground_state": {"method": "r²SCAN", "program": "dft", "energy_above_hull_meV_per_atom": 85, "magnetic_order": "none"}, "notes_on_the_results": {"notes": ["By Löwdin's projections, Al's p orbital along the axis of Vzz holds 0.76 electrons, and the two across it 0.77 each on average. These counts move charge from anions to cations, so they compare only between sites with like neighbours, and to about 0.03 electron. In our tests an imbalance of under 0.2 electron followed the gradient poorly.", "At Ca and Ga, a coarser mesh of k-points may change the gradient by up to a quarter, or by 0.04 × 10²¹ V/m² where it is small.", "At Ca the asymmetry comes out as 0.00, and 43Ca's coupling and highest NQR line as 0.036 and 0.008 MHz. Only Vzz is given as a value, and it shows only that the gradient is near zero, since in a metal so small a one may be mostly the k-mesh's noise.", "At Al the asymmetry comes out as 0.00, with Vzz along c, and 27Al's coupling and highest NQR line as 0.137 and 0.041 MHz. Only Vzz is given as a value, and it shows only that the gradient is near zero, since in a metal so small a one may be mostly the k-mesh's noise.", "The remaining notes are on the crystal's structure and ground state.", "Another structure of this formula, one from Alexandria in space group Cmcm, lies 65 meV per atom below the crystal."]}, "run_times": {"this_property": ["r²SCAN single point with electric field gradients (4 atoms, 9,900 k-points): 18 s on 16 vCPUs (Intel Xeon).", "r²SCAN single point with electric field gradients (4 atoms, 3,872 k-points): 27 s on 4 vCPUs (Intel Xeon).", "r²SCAN single point (4 atoms, 2,028 k-points): 18 s on 4 vCPUs (Intel Xeon).", "Together these used 7.8 vCPU-minutes."]}}